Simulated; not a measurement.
{"formula": "KLuW2O8", "space_group": "C2/c", "property": "the optical frequencies, with the atoms that move in each", "method": {"name": "lattice dynamics at Γ, starting from the crystal as relaxed in rVV10", "program": "VASP 6.6.1", "run_in": "rVV10", "as_run": ["VASP calculated the vibrations at Γ from displacements in rVV10, for the relaxed crystal."], "in_general": "The harmonic frequencies at the zone centre of the primitive cell are calculated in the ground state's own method and magnetic order, for a metal or an insulator. They leave out the longitudinal shift, anharmonicity and the rest of the zone, so they can't show that a crystal is stable. Against 15 or more crystals' measurements, r²SCAN's and HSE06's highest frequency was typically 2 or 3% off, more if soft. Our DFT code gives the force constants, or VASP the forces on displaced atoms, from which our own scripts take them. The scripts impose the crystal's symmetry and the acoustic sum rule, and find the modes."}, "notes": ["VASP calculated the vibrations at Γ from displacements in rVV10, for the relaxed crystal."], "values": {"lowest_optical_vibration_at_Γ_in_cm⁻¹": 61, "highest_vibration_at_Γ_without_the_longitudinal_shift_in_cm⁻¹": 893}, "structure": {"cell": {"a": 10.767, "b": 10.341, "c": 7.564, "beta": 130.94}, "sites": [["K", "4e", 0, 0.2032, 0.25], ["Lu", "4e", 0, 0.7729, 0.25], ["W", "8f", 0.1988, 0.4994, 0.236], ["O", "8f", 0.0222, 0.3899, 0.9678], ["O", "8f", 0.1238, 0.0856, 0.6854], ["O", "8f", 0.1933, 0.4232, 0.4475], ["O", "8f", 0.2205, 0.1584, 0.1204]], "relaxed_in": "rVV10", "starting_structure": "a measured one from the Crystallography Open Database"}, "notes_on_the_results": {"notes": ["Optical vibrations at Γ in cm⁻¹, each with the element that has the largest share of its kinetic energy: 61 (54% Lu), 83 (82% W), 95 (47% Lu), 97 (51% W), 100 (42% W), 106 (57% Lu), 108 (57% W), 108 (52% Lu), 111 (82% K), 116 (49% W), 127 (46% K), 128 (79% K), 138 (67% K), 143 (68% W), 152 (69% K), 153 (51% K), 154 (90% O), 165 (81% O), 168 (66% W), 172 (88% O), 184 (46% W), 193 (51% W), 198 (93% O), 212 (45% O), 214 (50% O), 224 (90% O), 225 (86% O), 251 (67% O), 252 (86% O), 272 (90% O), 274 (80% O), 277 (99% O), 283 (96% O), 288 (99% O), 288 (91% O), 302 (90% O), 313 (95% O), 328 (92% O), 333 (95% O), 335 (84% O), 355 (89% O), 357 (94% O), 363 (94% O), 380 (92% O), 389 (88% O), 401 (96% O), 408 (96% O), 417 (99% O), 418 (98% O), 432 (99% O), 441 (89% O), 498 (100% O), 501 (100% O), 581 (92% O), 596 (92% O), 650 (98% O), 657 (98% O), 691 (95% O), 711 (95% O), 733 (93% O), 739 (93% O), 748 (92% O), 749 (92% O), 775 (92% O), 803 (93% O), 843 (99% O), 874 (97% O), 880 (98% O), 893 (97% O). In a polar crystal these are the transverse frequencies.", "Each element's frequency in cm⁻¹, if one of its atoms moved in every primitive cell, all in step, with the other atoms held, as a root mean square over sites and directions: K 132, Lu 137, W 256 and O 500. The root mean square of all the frequencies at Γ, with the three acoustic ones as zero, is 425 cm⁻¹."]}, "run_times": {"this_calculation": ["VASP, rVV10 forces in one displaced cell for Γ phonons, 36 runs (24 atoms, 3×3×3 k-mesh): 4.2 to 10 min each on 16 vCPUs, summing to 3.9 h."]}}